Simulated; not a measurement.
{"formula": "Ca2MgGe2O7", "space_group": "P-42_1m", "property": "electric field gradients and quadrupole couplings", "method": {"name": "r²SCAN", "program": "dft", "known_error": "In our tests on 74 crystals, 83 quadrupole couplings of various elements lay typically 10% from the measured ones, and within 25% four times in five, though small ones can be far off."}, "notes": ["The gradients are for atoms at rest. Vzz is the tensor's principal value of largest size. A coupling is the size of eQVzz/h, for the isotope's tabulated quadrupole moment Q (Stone, IAEA, INDC(NDS)-0833, 2021). A site's number counts its element's sites in the structure's order.", "The remaining notes are on the crystal's structure and ground state.", "The gap in r²SCAN is typically 20 to 30% too narrow, by our tests."], "structure": {"cell": {"a": 7.982, "c": 5.143}, "sites": [["Ca", "4e", 0.1664, 0.6664, 0.4896], ["Mg", "2a", 0, 0, 0], ["Ge", "4e", 0.3554, 0.8554, 0.0595], ["O", "2c", 0, 0.5, 0.7952], ["O", "4e", 0.3605, 0.8605, 0.7246], ["O", "8f", 0.0864, 0.1726, 0.7775]], "relaxed_in": "r²SCAN", "starting_structure": "a calculated one from the Open Quantum Materials Database"}, "values": {"sites": {"Ca": {"Vzz_1e21_V_per_m2": -3.34, "asymmetry": 0.42, "isotope": "43Ca", "quadrupole_coupling_size_MHz": 3.29, "highest_NQR_line_MHz": 0.693}, "Mg": {"Vzz_1e21_V_per_m2": -0.065, "asymmetry": 0.0, "Vzz_axis": "along c", "isotope": "25Mg", "quadrupole_coupling_size_MHz": 0.314, "highest_NQR_line_MHz": 0.094}, "Ge": {"Vzz_1e21_V_per_m2": 9.93, "asymmetry": 0.75, "isotope": "73Ge", "quadrupole_coupling_size_MHz": 47.1, "highest_NQR_line_MHz": 7.48}, "O1": {"Vzz_1e21_V_per_m2": 7.55, "asymmetry": 0.61, "isotope": "17O", "quadrupole_coupling_size_MHz": 4.68, "highest_NQR_line_MHz": 1.32}, "O2": {"Vzz_1e21_V_per_m2": 9.4, "asymmetry": 0.14, "isotope": "17O", "quadrupole_coupling_size_MHz": 5.82, "highest_NQR_line_MHz": 1.74}, "O3": {"Vzz_1e21_V_per_m2": 7.91, "asymmetry": 0.2, "isotope": "17O", "quadrupole_coupling_size_MHz": 4.9, "highest_NQR_line_MHz": 1.46}}}, "ground_state": {"method": "r²SCAN", "program": "dft", "energy_above_hull_meV_per_atom": 54, "magnetic_order": "none"}, "run_times": {"this_property": ["r²SCAN single point with electric field gradients (24 atoms, 175 k-points): 33 s on 4 vCPUs (AMD EPYC)."]}}